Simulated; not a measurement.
{"formula": "Ag2MgSiS4", "space_group": "I-4", "property": "point defect", "of": {"defect": "Ni on Mg's site"}, "method": {"name": "r²SCAN supercell at one k-point, searched from several starting structures in PBEsol, corrected for its size, and set against HSE06's band edges", "program": "VASP 6.6.1, with our DFT code for the band edges and the permittivity, and pydefect 0.10.1 for the correction", "known_error": "Twenty-nine levels of Ti to Cu, nearly all in tetrahedral semiconductors, were 0.2 eV from measured ones on average, but both in gaps of over 3.5 eV were 0.8 too high; formation energies were 0.5 eV off for Schottky and Frenkel pairs, nearly all in halides, and a like calculation of neutral oxygen vacancies was 0.8 eV off."}, "notes": ["Charges from +4 to −2 were calculated, in a supercell of 48 atoms whose images lie 10.5 Å apart. There, at one mean-value k-point, away from Γ, VASP relaxed 33 defect structures with PBEsol, and then, with r²SCAN, the best at each charge that the defect held. A relaxation stops, often at its first step in the second functional, once it is predicted to gain under 4 meV more in the first or 8 meV in the second, and that gain is counted. One that runs out of steps may have up to 50 meV left. The size correction (after Kumagai and Oba) uses a static permittivity of 7.3 to 7.9 by axis.", "The remaining notes are on the crystal's structure and ground state.", "r²SCAN puts Cu's and Ag's filled d levels too high, so such a compound's gap is typically 0.6 to 1.1 eV too narrow, and can close."], "caution": "Some of these results are doubtful; see the notes after them.", "structure": {"cell": {"a": 5.714, "c": 10.617}, "sites": [["Ag", "2a", 0, 0, 0], ["Ag", "2c", 0, 0.5, 0.25], ["Mg", "2b", 0, 0, 0.5], ["Si", "2d", 0, 0.5, 0.75], ["S", "8g", 0.2088, 0.276, 0.6348]], "relaxed_in": "r²SCAN", "starting_structure": "a calculated one from the Alexandria database"}, "values": {"host_band_gap_eV": 2.93, "stable_charges": [1, 0, -1], "further_charges_may_be_stable": true, "transition_levels": [{"charges": "+1/0", "above_valence_band_eV": 0.47, "below_conduction_band_eV": 2.46}, {"charges": "0/-1", "above_valence_band_eV": 2.01, "below_conduction_band_eV": 0.92}], "formation_energy_with_fermi_level_at_valence_band_top_eV": {"+2": 0.33, "+1": -0.23, "0": 0.23, "-1": 2.24, "-2": 5.47}, "formation_energy_with_fermi_level_in_mid_gap_eV": 0.23, "growth_for_these_energies": {"favours_the_defect": "most", "chemical_potentials_from_elements_at_0_K_eV": {"Ni": -0.46, "Mg": -2.96}, "in_equilibrium_with": ["the phases into which the crystal would decompose, in its place", "solid Mg₂SiS₄ from the Materials Project", "solid Ni₂SiS₄ (structure by analogy)"]}, "unpaired_electrons": {"+1": 3, "0": 2, "-1": 1}, "capture_of_a_carrier": {"charge_before": -1, "captures": "hole", "zero_phonon_line_eV": 2.01, "relaxation_energy_eV": 0.22, "mean_phonon_energy_meV": 39, "huang_rhys_factor": 5.7, "classical_barrier_to_nonradiative_capture_eV": 3.55, "emission_peak_if_radiative_eV": 1.78, "emission_width_at_300_K_eV": 0.28}}, "ground_state": {"method": "r²SCAN", "program": "our DFT code", "energy_above_hull_meV_per_atom": 6, "magnetic_order": "none"}, "notes_on_the_results": {"notes": ["Aligned by the mean electrostatic potential, HSE06's valence-band top lies 0.53 eV below r²SCAN's, and its conduction-band bottom 0.16 eV above r²SCAN's, whose gap is 2.24 eV with the supercell's settings. Unless it is said below, a deep level stays put while those edges move, so its depth changes by that edge's shift.", "At a charge of 0, with two unpaired electrons and 78% of the atoms' spin on one Ni, it has 4 S at 2.28 to 2.32 Å, where Mg had 4 S at 2.44 Å. At a charge of −1, with one unpaired electron and 89% of the atoms' spin on one Ni, it has 4 S at 2.28 Å, where Mg had 4 S at 2.44 Å. At a charge of +1, with three unpaired electrons and 55% of the atoms' spin on one Ni, it has 4 S at 2.27 Å, where Mg had 4 S at 2.44 Å.", "At a charge of −2 it or the atoms near it can rearrange, but the best such structure that was found misses being stable by 0.30 eV where it comes nearest: it has 4 S at 2.19 to 2.41 Å, where Mg had 4 S at 2.44 Å, and lies 0.3 Å off the site, and one Ag atom has moved 1.1 Å towards the defect's site.", "These energies put the crystal 6 meV per atom above its competing phases of other formulas, which is within the functional's error, so it is taken as level with them, which narrows the chemical potentials' range or fixes them.", "At a charge of −1 the defect can capture a hole from the valence-band top, which frees 2.01 eV. The atoms then move, by 2.4 amu^½ Å in mass-weighted distance, and give 0.22 eV to phonons, so the emission peaks at 1.78 eV. Of that relaxation, 0.11 eV is the correction for the cell's size, mostly for the ions' polarisation beyond it. The motion and its forces are only those within the cell. By the forces that set off that motion, the phonons' mean energy is 39 meV, and so the Huang–Rhys factor is 5.7. That makes the band 0.22 eV wide at half its height in the cold, and 0.28 eV at 300 K. The two states' parabolas cross 3.5 eV up, which is the classical barrier to capture without light. Any error in HSE06's gap passes into these energies. Stiff modes rule the phonons' mean energy, so the Huang–Rhys factor is a lower bound. This isn't the light of a transition within Ni's own d or f shells, which wasn't calculated. In our tests in GaN, this method's emission peaks were 0.15 to 0.9 eV too low.", "Where Ni has a partly filled d or f shell, its levels are less sure, since r²SCAN misplaces such a shell. At a charge of +2 a state with two unpaired electrons lay lowest in PBEsol, but had some of its charge in a band. So the one that was kept, with no unpaired electrons, may be an excited state, and that charge more stable than it seems. At a charge of +4 a state with two unpaired electrons lay lowest in PBEsol, but had some of its charge in a band. So the one that was kept, with no unpaired electrons, may be an excited state, and that charge more stable than it seems.", "These numbers aren't settled, and are only for information. With the Fermi level at the valence-band top, the formation energy came out at 1.20 eV at a charge of +4.", "With the Fermi level less than 0.23 eV above the valence-band top, or less than 0.69 eV below the conduction-band bottom, its energy is below zero, so it would form until it had pushed the Fermi level back.", "At a charge of +2, where it isn't stable, the last carriers may be the band's own, which only so small a cell holds near the defect. The level (+1/0) lies inside r²SCAN's own valence band, and would leave the gap if it moved with that edge to HSE06's. An electron that might trap itself beside it wasn't sought. Only the nearest neighbours are listed, so longer bonds may be left out. HSE06 often makes so wide a gap too narrow, by a few tenths of an eV or, in the widest, by over 2 eV, so levels may lie further from one edge or both than is given, and one just inside the true gap may be missed. The edges' error also passes into the formation energies of charged states, and of those with a shallow or localised carrier."]}, "run_times": {"this_property": ["Our DFT code, r²SCAN single point (8 atoms, 4×4×4 k-mesh): 7 s on 4 vCPUs (Intel Xeon).", "Our DFT code, HSE06 single point with band energies (8 atoms, 4×4×4 k-mesh, bands at 1 k-point): 26 s on 16 vCPUs (Intel Xeon).", "Our DFT code, r²SCAN single point with band energies (8 atoms, 5×5×5 k-mesh, bands at 4 k-points): 6 s on 4 vCPUs (Intel Xeon).", "Our DFT code, r²SCAN DFPT Γ-point phonons, permittivity and Born charges with their ground state (8 atoms, 5×5×5 k-mesh, further k-points of its own for the field's response): 38 s on 16 vCPUs (Intel Xeon).", "pydefect, finite-size charge corrections, 35 runs: 2 to 4 s each on 4 vCPUs, summing to 92 s.", "Its runs, timed or not, include those on the perfect crystal, and any on an element, but not those behind its hull of competing phases."]}}